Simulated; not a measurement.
{"formula": "Sr2CoScPO3", "space_group": "P4/nmm", "property": "thermal expansion", "method": {"name": "the quasi-harmonic approximation to first order (Grüneisen's relation), by finite displacements in r²SCAN", "program": "The DFT code for the forces and stresses, with our own scripts for the phonons and their sums", "known_error": "In our test of r²SCAN on 24 metals, mostly elements, which left out unsettled results, the mean coefficient near 300 K was typically 10% from the measured one, and nine in ten were within 27%."}, "notes": ["Wavevectors q are in the reciprocal axes of the conventional cell.", "The remaining notes are on the crystal's structure and ground state.", "Without a U, r²SCAN can turn an insulating oxide or halide with moments into a metal.", "r²SCAN can give a metal moments that are too large, or that the real one lacks, and can choose the wrong order."], "caution": "Some of these results are doubtful; see the notes after them.", "values": {"mean_linear_expansion_at_300_K_1e-6_per_K": null}, "structure": {"origin_choice": 2, "cell": {"a": 4, "c": 15.38}, "sites": [["Sr", "2c", 0.25, 0.25, 0.1771], ["Sr", "2c", 0.25, 0.25, 0.4117], ["Co", "2a", 0.75, 0.25, 0], ["Sc", "2c", 0.25, 0.25, 0.698], ["P", "2c", 0.25, 0.25, 0.9337], ["O", "2c", 0.25, 0.25, 0.5688], ["O", "4f", 0.75, 0.25, 0.279]], "relaxed_in": "r²SCAN", "starting_structure": "a calculated one from the Open Quantum Materials Database"}, "ground_state": {"method": "r²SCAN", "program": "dft", "energy_above_hull_meV_per_atom": 0, "magnetic_order": "ferromagnetic", "kind_of_order_is_decided_in_this_method": false}, "notes_on_the_results": {"notes": ["The expansion isn't settled, since its modes vary too much over the zone: a set of wavevectors and a finer one give mean linear coefficients of 11.0 and 11.7 × 10⁻⁶/K, and differ by up to 3.6 along an axis. The numbers that follow may be far off, and aren't counted as results. The phonons are frozen waves at 6 special wavevectors, in supercells of up to 64 atoms, with the crystal pulled and pushed by up to 0.8%. As a check, a set that samples the zone more coarsely (2 special wavevectors, in supercells of up to 64 atoms) gives a mean coefficient of 11.0 × 10⁻⁶/K and a mean Grüneisen parameter of 1.45, both at 300 K. Along an axis the two sets' coefficients differ by up to 3.6 × 10⁻⁶/K. Both sets were chosen by the learned potentials PET-OMAD and PET-MAD, which give 11.4 and 11.4 × 10⁻⁶/K for the mean coefficient at 300 K, on structures that the potentials relaxed and DFT didn't.", "At 300 K the mean linear coefficient is 11.7 × 10⁻⁶/K: 14.2 across c and 6.9 along c. The mean coefficient is 7.4 at 100 K, 10.5 at 200 K, 12.3 at 400 K, 12.7 at 500 K, 13.0 at 700 K and 13.2 at 1000 K, and averages 12.8 from 300 to 1000 K. By 1300 K its length along an axis has changed by over 1.7%, beyond which this first-order theory isn't trusted. At face value, and if the crystal stays solid, it gives 13.3 at 1300 K. The modes and the stiffness are kept as at 0 K, so above 300 K a real crystal's coefficient usually rises further than these do.", "At 300 K the coefficient is the mean Grüneisen parameter, 1.56, times the heat capacity, 2.28 J/(K cm³), over three times the bulk modulus, 100.6 GPa by Reuss's bound, all at the volume that zero-point motion gives at 0 K. The first two multiply to the thermal pressure coefficient, by which the pressure rises at fixed volume: 3.55 MPa/K. The full quasi-harmonic approximation, which lets the crystal soften as it swells, runs away by 300 K. Here the full approximation takes each frequency as a straight line in the strain. In our test on seven cubic crystals, a fifth to a third of its rise over the first-order value came from that simplification.", "The lowest third of the modes, at 110 cm⁻¹ on average and with 60% of their kinetic energy on Sr, have a Grüneisen parameter of 2.17, and add 6.2 × 10⁻⁶/K to the mean coefficient. For the middle third (235 cm⁻¹, 39% on O) those are 1.30 and 3.4, and for the highest (460 cm⁻¹, 58% on O) 1.02 and 2.0. In the coarser set of wavevectors the parameters differ from these by up to 0.27, and the frequencies by up to 1%. No mode at these wavevectors has a negative Grüneisen parameter.", "If the cell were held, the thermal pressure would grow by 4.32 across c and 2.73 along c, in MPa/K. The compliances that turn that into strain, at the volume of 0 K, are S₁₁ + S₁₂ = 4.55, S₁₃ = −2.00 and S₃₃ = 8.85 per TPa.", "Zero-point motion changes the static crystal's volume by +0.63%, and warming to 300 K by a further +0.72%, which makes 15.59 Å³ per atom. That takes the bulk modulus from the static crystal's 103.1 GPa to 97.8. The heat capacity at 300 K is 21.3 J/(K·mol of atoms) at constant volume, and 21.6 at constant pressure. Of each, 0.1 is the electrons'.", "The calculated modes' frequencies follow, in cm⁻¹ at the volume of 0 K, with each one's Grüneisen parameter under an even pressure in brackets. At Z, which stands for 6.2% of the zone: 2 × 36 (2.91), 2 × 37 (0.43), 48 (2.66), 63 (1.67), 2 × 76 (3.28), 2 × 85 (3.57), 2 × 98 (3.51), 2 × 138 (1.21), 150 (2.03), 2 × 165 (1.24), 2 × 168 (1.49), 170 (1.39), 181 (1.40), 203 (2.31), 209 (1.26), 2 × 223 (1.15), 227 (1.47), 227 (1.43), 229 (1.46), 2 × 240 (0.81), 309 (1.10), 319 (1.19), 2 × 324 (1.34), 2 × 327 (0.80), 2 × 328 (0.87), 2 × 335 (1.37), 409 (0.35), 450 (0.59), 4 × 578 (1.64), 614 (0.96), 647 (0.74). At q = (1/4, 0, 1/2), which stands for 25.0% of the zone: 63 (1.19), 63 (1.89), 71 (1.94), 82 (1.51), 85 (2.52), 92 (1.74), 101 (2.15), 104 (2.11), 111 (1.32), 115 (2.21), 119 (1.92), 121 (2.09), 128 (1.61), 147 (1.35), 149 (1.77), 150 (2.40), 151 (1.24), 170 (1.15), 174 (1.11), 182 (1.61), 195 (1.80), 199 (1.02), 202 (1.93), 204 (1.99), 240 (0.58), 251 (0.50), 267 (0.89), 269 (1.18), 281 (1.30), 288 (1.06), 301 (1.29), 303 (1.19), 323 (1.44), 330 (1.28), 331 (1.34), 333 (0.97), 333 (0.95), 340 (1.12), 382 (0.40), 383 (0.67), 408 (0.53), 425 (0.46), 556 (1.24), 2 × 572 (1.69), 611 (0.88), 681 (1.22), 688 (1.14). At R, which stands for 12.5% of the zone: 2 × 82 (2.13), 2 × 85 (2.33), 2 × 109 (2.28), 2 × 120 (1.76), 2 × 123 (1.21), 2 × 131 (1.31), 2 × 138 (1.63), 2 × 147 (1.49), 2 × 165 (0.95), 2 × 196 (1.91), 2 × 199 (1.15), 2 × 202 (1.76), 2 × 259 (0.12), 2 × 294 (1.17), 2 × 322 (1.27), 2 × 324 (1.40), 2 × 325 (1.03), 2 × 335 (0.43), 2 × 341 (0.89), 2 × 342 (1.07), 2 × 474 (0.64), 2 × 565 (1.76), 2 × 572 (1.07), 2 × 699 (1.11). At q = (1/4, 1/4, 1/2), which stands for 25.0% of the zone: 66 (2.96), 70 (3.09), 76 (2.78), 81 (4.55), 89 (0.59), 99 (1.58), 100 (2.04), 107 (0.74), 111 (1.64), 116 (1.70), 136 (1.96), 137 (1.23), 138 (1.39), 142 (2.10), 145 (2.50), 146 (1.65), 166 (1.98), 175 (1.94), 176 (1.17), 182 (0.93), 194 (1.44), 206 (1.75), 225 (1.29), 231 (0.47), 235 (1.85), 241 (1.83), 265 (0.92), 281 (0.70), 288 (1.44), 297 (1.25), 322 (1.34), 322 (1.39), 325 (0.77), 330 (0.78), 340 (1.23), 347 (1.04), 358 (0.62), 361 (0.56), 362 (0.75), 363 (0.59), 435 (0.66), 446 (0.62), 556 (1.17), 2 × 560 (1.72), 592 (0.95), 722 (1.15), 725 (1.12). At q = (1/2, 1/4, 1/2), which stands for 25.0% of the zone: 2 × 78 (4.07), 2 × 87 (2.76), 2 × 96 (1.38), 2 × 111 (1.22), 2 × 133 (1.59), 2 × 136 (2.03), 2 × 141 (1.23), 2 × 154 (1.14), 2 × 160 (2.06), 2 × 190 (1.45), 2 × 198 (1.35), 2 × 226 (1.84), 2 × 227 (1.16), 2 × 281 (1.40), 2 × 310 (0.68), 2 × 317 (0.92), 2 × 322 (0.77), 2 × 344 (1.03), 2 × 352 (0.76), 2 × 401 (1.03), 2 × 471 (0.69), 2 × 551 (1.75), 2 × 566 (1.08), 2 × 734 (1.09). At A, which stands for 6.2% of the zone: 2 × 23 (28), 2 × 77 (5.90), 2 × 98 (0.94), 2 × 123 (1.95), 2 × 137 (0.66), 2 × 151 (2.06), 2 × 153 (1.89), 2 × 155 (3.39), 2 × 160 (1.00), 2 × 179 (1.73), 2 × 182 (1.27), 2 × 202 (1.33), 2 × 248 (0.56), 2 × 288 (0.59), 2 × 288 (1.57), 2 × 310 (0.77), 2 × 315 (1.13), 2 × 350 (1.03), 2 × 425 (0.94), 2 × 427 (0.90), 2 × 466 (0.76), 2 × 539 (1.74), 2 × 560 (1.10), 2 × 750 (1.06).", "In DFT the crystal has no imaginary mode at the wavevectors that were calculated for these numbers, near the volume that zero-point motion gives it. The electrons are smeared by 0.25 eV, which can hide an instability that comes from states near the Fermi level. The crystal is stable throughout the zone in the learned potentials PET-OMAD and PET-MAD, on structures that the potentials relaxed and DFT didn't. But in the learned potential PET-OMat, which relaxes the structure in place of DFT, the crystal has an imaginary mode of 46i cm⁻¹ at rest or under a slight strain. None of the distortions that DFT tried, which a separate search in learned potentials chose and which were frozen in with nothing relaxed, lowers its energy by as much as 0.3 meV per atom. If it has a very soft mode after all, so few wavevectors miss what that adds. In a metal the axes are much less sure than their mean. Left out are defects, melting and other changes of phase, and any anharmonicity beyond the modes' shift with strain. The spins are held in their order of 0 K at every temperature, so the change of volume as that order is lost, as in Invar, is left out too, as is their heat capacity. The wavevectors were chosen without spins, as the moments are small. Heat's excitation of an ion's low-lying d or f levels isn't calculated, so where such levels are unequally filled the axes can be far off.", "A separate calculation of its harmonic spectrum, by frozen waves, found no imaginary mode at its own wavevectors.", "The remaining notes are on the crystal's structure and ground state.", "The magnetic order is undecided, since the lowest states are too close to rank with confidence."]}, "run_times": {"this_property": ["The learned potential PET-OMat, relaxation, and quasi-harmonic phonons in supercells (16-atom unit cell): 1.7 min on 4 vCPUs (Intel Xeon).", "The learned potential PET-OMAD, relaxation, and quasi-harmonic phonons in supercells (16-atom unit cell): 1.7 min on 4 vCPUs (Intel Xeon).", "The learned potential PET-MAD, relaxation, and quasi-harmonic phonons in supercells (16-atom unit cell): 2.3 min on 4 vCPUs (Intel Xeon).", "The learned potential PET-OMat, search for soft phonons and shears in small supercells, with nothing relaxed (16-atom unit cell, 6 irreducible q-points): 37 s on 4 vCPUs (Intel Xeon).", "The learned potential PET-MAD, search for soft phonons and shears in small supercells, with nothing relaxed (16-atom unit cell, 6 irreducible q-points): 46 s on 4 vCPUs (Intel Xeon).", "r²SCAN single point, 191 runs (spin-polarised): from 9 s (16 atoms, 243 k-points) to 4.6 min (64 atoms, 28 k-points) on 16 vCPUs, summing to 4.6 h.", "Together these used 75 vCPU-hours."]}}